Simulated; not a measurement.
{"formula": "MoSeS", "space_group": "P-3m1", "property": "point defect", "of": {"defect": "S on Se's site"}, "method": {"name": "DD-RSH-CAM supercell at one k-point, with the atoms held where r²SCAN+rVV10 left them after a search in PBEsol, and corrected for its size", "program": "VASP 6.6.1, with our DFT code for the band gap and the permittivities, and pydefect 0.10.1 for the correction", "known_error": "This sort of defect wasn't checked systematically, but donors' levels deeper than 0.1 eV were 0.4 eV from measured ones on average, and anion vacancies' 0.2 eV."}, "notes": ["Charges from +2 to −2 were calculated, in a supercell of 54 atoms whose images lie 9.7 Å apart. There, at one mean-value k-point, away from Γ, VASP relaxed 15 defect structures with PBEsol, and then, with r²SCAN+rVV10, the best at each charge that the defect held. A relaxation stops, often at its first step in the second functional, once it is predicted to gain under 4 meV more in the first or 8 meV in the second, and that gain is counted. One that runs out of steps may have up to 50 meV left. The size correction (after Kumagai and Oba) uses a static permittivity of 6.1 to 15.8 by axis.", "VASP then ran DD-RSH-CAM on one of the defect's structures and on the perfect cell, with the atoms held. Those are the states that were stable in r²SCAN or might become so, and the hybrid hasn't tested any other charge. The valence-band top is the perfect cell's highest level, moved by r²SCAN's step from its k-point to the true top, and the gap of 1.3 eV is DD-RSH-CAM's by our DFT code. DD-RSH-CAM's share of exact exchange falls from 100% at short range to 8% at long range, which is the inverse of the crystal's electronic permittivity, and is half way between at 0.4 Å. Where a band edge is made of d levels whose shell isn't full, DD-RSH-CAM's gap can be far too wide: by 1 to 3 eV in the monoxides from MnO to NiO (Liu et al., 2020, J. Phys.: Condens. Matter 32, 015502). In our tests it is 0.7 eV too wide in TiO₂, whose shell is empty, and in LiCoO₂, whose cobalt has no moment, it is 6.5 eV where HSE06 gives 4.2.", "An electron that might trap itself beside it wasn't sought. Only the nearest neighbours are listed, so longer bonds may be left out."], "caution": "The crystal's structure or ground state is in some doubt; see the notes after the results.", "structure": {"cell": {"a": 3.241, "c": 12.871}, "sites": [["Mo", "2c", 0, 0, 0.2375], ["Se", "2d", "1/3", "2/3", 0.3688], ["S", "2d", "1/3", "2/3", 0.1193]], "relaxed_in": "r²SCAN+rVV10", "starting_structure": "a calculated one from the Materials Project"}, "values": {"host_band_gap_eV": 1.27, "stable_charges": [0], "transition_levels": []}, "ground_state": {"method": "r²SCAN+rVV10", "program": "our DFT code", "energy_above_hull_meV_per_atom": 16, "magnetic_order": "none"}, "notes_on_the_results": {"notes": ["The defect is neutral at every Fermi level, with no level found in the gap. No positive state was found to be stable in the gap. No negative state was found to be stable in the gap.", "Counting from the valence-band top, the study from r²SCAN+rVV10's energies, in HSE06's gap of 1.3 eV, has no level in the gap.", "At a charge of 0, it has 3 Mo at 2.40 Å, where Se had 3 Mo at 2.52 Å.", "The remaining notes are on the crystal's structure and ground state.", "At its size, the gap in r²SCAN+rVV10 is typically 20 to 40% too narrow, by our tests, and can be under half the real one."]}, "run_times": {"this_property": ["Our DFT code, r²SCAN DFPT permittivity and Born charges with their ground state (6 atoms, 225 k-points, further k-points of its own for the field's response): 40 s on 4 vCPUs (Intel Xeon).", "Our DFT code, RPA@r²SCAN dielectric matrix at one q-point with its ground state (6 atoms, 9 k-points, 1,051 empty bands, 150 eV screening cutoff): 7 s on 16 vCPUs (AMD EPYC).", "Our DFT code, DD-RSH-CAM single point, 2 runs (6 atoms, 225 k-points): 22 to 32 s each on 16 vCPUs.", "Our DFT code, DD-RSH-CAM's screened stand-in single point with band energies (6 atoms, 225 k-points, bands at 3 k-points): 82 s on 16 vCPUs (Intel Xeon).", "Our DFT code, r²SCAN single point, 2 runs (6 atoms): 4 s (98 k-points) and 16 s (432 k-points) on 4 vCPUs.", "Our DFT code, r²SCAN single point with band energies, 4 runs (6 atoms, 225 k-points): from 3 s (bands at 21 k-points) to 8 s (bands at 31 k-points) on 4 vCPUs, summing to 25 s.", "Our DFT code, HSE06 single point with band energies (6 atoms, 225 k-points, bands at 3 k-points): 1.7 min on 16 vCPUs (Intel Xeon).", "Our DFT code, HSE06 single point (6 atoms, 225 k-points): 18 s on 16 vCPUs (AMD EPYC).", "Our DFT code, r²SCAN DFPT Γ-point phonons, permittivity and Born charges with their ground state (6 atoms, 225 k-points, further k-points of its own for the field's response): 49 s on 4 vCPUs (Intel Xeon 6975P-C).", "pydefect, finite-size charge corrections, 12 runs: 2 to 5 s each on 4 vCPUs, summing to 44 s.", "Its runs, timed or not, include those on the perfect crystal, and the semilocal search for the defect's structures."]}}